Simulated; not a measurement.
{"formula": "BiAlSe3", "space_group": "Ama2", "property": "second-order optical susceptibility", "method": {"name": "r²SCAN perturbation theory to third order, for the electrons at low frequency with the ions held, on the structure from r²SCAN+rVV10", "program": "The DFT code, with our own scripts for the figures over directions", "known_error": "In our tests on 17 crystals with gaps over 1.5 eV in r²SCAN, a main entry was typically 15% from the one measured with infrared light and at worst 3 times it, in NaNO₂, and small entries were far rougher."}, "notes": ["The response has local fields but no excitons, and keeps r²SCAN's own gap, which is about 2.0 eV on its k-mesh, though a mesh can miss the band edges.", "d is half of χ⁽²⁾, in Voigt's notation with x, y and z along a, b and c. Symmetry, and Kleinman's at low frequency, gives the entries that aren't listed, and all change sign in the inverted crystal.", "A powder's d is Kurtz and Perry's root mean square over orientations, which ignores phase matching. The largest d is a size, without its sign.", "Miller's ratio is the powder's d over the cube of the mean linear susceptibility.", "A direction in square brackets is a lattice vector's.", "If spin–orbit coupling, which this response leaves out, makes the real gap narrower than r²SCAN's is without it, the electrons' response is probably larger.", "Where a cation has a lone pair, as Pb, Bi and Sn can, r²SCAN can greatly overstate the polar distortion, as it did in PbTiO₃ and Sn₂P₂S₆.", "The tests that give the known error had no compound of Bi.", "The remaining notes are on the crystal's structure and ground state.", "Without spin–orbit coupling, the gap in r²SCAN+rVV10 of a compound of Pb, Bi or Po can be far wider than the real one, as it is in PbTe and Bi₂Te₃.", "With spin–orbit coupling a gap in r²SCAN+rVV10 is usually too narrow, so it needn't be nearer the real one than the gap without."], "caution": "The crystal's structure or ground state is in some doubt; see the notes after the results.", "structure": {"cell": {"a": 4.016, "b": 22.27, "c": 6.526}, "sites": [["Bi", "4b", 0.25, 0.1628, 0], ["Al", "4b", 0.25, 0.3827, 0.0562], ["Se", "4b", 0.25, 0.0699, 0.7061], ["Se", "4b", 0.25, 0.286, 0.2143], ["Se", "4b", 0.25, 0.4079, 0.7059]], "relaxed_in": "r²SCAN+rVV10", "starting_structure": "a calculated one from the Alexandria database"}, "values": {"powder_d_pm_per_V": 13.4, "largest_d_with_pump_and_harmonic_polarised_alike_pm_per_V": 20.0, "light_polarised_for_that_d": "along [012]", "d_pm_per_V": {"d32": 19.6, "d33": -16.5, "d31": 4.11}, "refractive_indices_for_light_polarised": {"along a": 2.944, "along b": 2.447, "along c": 2.831}, "miller_ratio_pm_per_V": 0.047}, "ground_state": {"method": "r²SCAN+rVV10", "program": "dft", "energy_above_hull_meV_per_atom": 32, "magnetic_order": "none"}, "notes_on_the_results": {"notes": ["The remaining notes are on the crystal's structure and ground state.", "In a separate calculation of its elastic constants at 0 K, a strain lowered the structure's energy, so it came out mechanically unstable. These values are for it undistorted."]}, "run_times": {"this_property": ["r²SCAN DFPT Raman tensors and χ⁽²⁾ with their ground state (10 atoms, 36 k-points, 243-point k-mesh for the density and further k-points of its own for the field's response): 8.8 min on 16 vCPUs (Intel Xeon)."]}}